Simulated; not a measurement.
{"formula": "Ba2Rh2Zn3", "space_group": "C2/m", "property": "relaxed structure and formation energy", "method": {"name": "r²SCAN", "program": "dft", "known_error": "On alloys and other crystals with few anions or none in our tests, it missed measured formation enthalpies by 0.05 eV per atom and volumes by 1.5% on average. Its competing phases and elements may have used any of our builds. Put on one zero, their energies agreed within 0.13 meV per atom in nine of ten, but about one magnetic run in fifty ended in another state."}, "notes": ["A learned potential took the relaxation's first steps, and DFT finished it. No distortion of lower symmetry was looked for, except any that an order of spins or orbitals brings, so the crystal may be unstable against one.", "The hull is built from a list of measured and predicted phases of these elements, in the same method. Most of those were relaxed by a learned potential and then loosely by DFT, which in a few left the potential's cell as it was.", "In our tests the cohesive energies of 22 transition metals missed by 0.4 eV per atom on average, and a compound carries its elements' errors in proportion.", "The states at the Fermi level are averaged over about 0.1 eV.", "A label such as Zn1 counts that element's sites, in the structure's order.", "The formation energy is relative to bcc Ba, fcc Rh and hcp Zn.", "Our list of phases has no other structure of this formula, so none was compared."], "structure": {"cell": {"a": 11.413, "b": 4.223, "c": 7.64, "beta": 120.43}, "sites": [["Ba", "4i", 0.3721, 0, 0.2361], ["Rh", "4i", 0.3721, 0, 0.8021], ["Zn", "2a", 0, 0, 0], ["Zn", "4i", 0.1716, 0, 0.4236]], "relaxed_in": "r²SCAN", "before_relaxation": {"source": "a calculated one from the Alexandria database", "space_group": "C2/m", "cell": {"a": 11.546, "b": 4.258, "c": 7.694, "beta": 119.96}, "sites": [["Ba", "4i", 0.3694, 0, 0.2364], ["Rh", "4i", 0.3703, 0, 0.8015], ["Zn", "2a", 0, 0, 0], ["Zn", "4i", 0.1682, 0, 0.4256]]}}, "values": {"formation_energy_eV_per_atom": -0.369, "energy_above_hull_meV_per_atom": 30, "cohesive_energy_eV_per_atom": 3.14, "band_gap_eV": 0.0, "states_at_fermi_level_per_eV_per_atom": 0.51, "unenhanced_sommerfeld_coefficient_mJ_per_K2_per_mol_of_atoms": 1.19, "density_g_per_cm3": 7.08, "volume_Å3_per_atom": 22.68, "magnetic_order": "none", "dimensions_of_bonding": 3, "is_polar": false, "nearest_neighbours_Å": {"Rh–Zn": 2.58, "Ba–Rh": 3.08}, "neighbours": {"Ba": "4 Rh (1 at 3.08, 1 at 3.32 and 2 at 3.39 Å), 8 Zn at 3.26 to 3.68 Å and 3 Ba (1 at 3.59 and 2 at 3.88 Å)", "Rh": "5 Zn (2 at 2.58, 2 at 2.61 and 1 at 2.63 Å), 1 Rh at 2.95 Å and 4 Ba (1 at 3.08, 1 at 3.32 and 2 at 3.39 Å)", "Zn1": "4 Rh at 2.58 Å, 2 Zn at 2.81 Å and 6 Ba (4 at 3.54 and 2 at 3.68 Å)", "Zn2": "3 Rh (2 at 2.61 and 1 at 2.63 Å), 3 Zn (2 at 2.63 and 1 at 2.81 Å) and 5 Ba (1 at 3.26, 2 at 3.57 and 2 at 3.64 Å)"}, "lowest_mixture_of_other_formulas": [{"formula": "BaRh2Zn3", "space_group": "Cmcm", "share_of_atoms": 0.514, "formation_energy_eV_per_atom": -0.432, "structure_is_from": "OQMD"}, {"formula": "Ba2RhZn", "space_group": "P6_3/mmc", "share_of_atoms": 0.343, "formation_energy_eV_per_atom": -0.351, "structure_is_from": "OQMD"}, {"formula": "BaRhZn3", "space_group": "Imma", "share_of_atoms": 0.143, "formation_energy_eV_per_atom": -0.397, "structure_is_from": "OQMD"}], "energy_above_that_mixture_meV_per_atom": 30}, "notes_on_the_results": {"notes": ["No lower state came from starting with parallel or opposed spins. The first, coarse run had moments, which died in the relaxation."]}, "run_times": {"relaxation_and_ground_state": ["The learned potential PET-MAD, first guess at the structure, which DFT may not use (7 atoms): 11 s on 4 vCPUs (Intel Xeon).", "r²SCAN single point, 8 runs (7 atoms): from 10 s (200 k-points, light settings) to 26 s (200 k-points, spin-polarised, light settings) on 4 vCPUs (AMD EPYC), summing to 2.3 min.", "r²SCAN single point, 5 runs: from 10 s (7 atoms, 648 k-points) to 23 s (14 atoms, 120 k-points, spin-polarised, light settings) on 16 vCPUs (AMD EPYC), summing to 70 s.", "r²SCAN relaxation, 2 runs (7 atoms, 240 k-points, spin-polarised, 7 steps): 26 to 27 s each on 16 vCPUs (AMD EPYC).", "r²SCAN single point with band energies (7 atoms, 288 k-points, bands at 386 k-points): 8 s on 16 vCPUs (AMD EPYC).", "Together these used 45 vCPU-minutes."]}}